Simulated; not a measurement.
{"formula": "C11H10Cu2I2N2S", "space_group": "P-1", "property": "spin–orbit splittings at the band edges", "method": {"name": "r²SCAN with spin–orbit coupling", "program": "dft", "known_error": "In our tests on 11 semiconductors with no atom heavier than tellurium, r²SCAN's split-off energies were typically 5% under the measured ones (in Carrier and Wei, arXiv:cond-mat/0403409), while its gaps are usually too narrow, and its spin splittings have had only one test against measurement (Sakano et al., arXiv:1205.3005)."}, "notes": ["The bands, and so the gap, were made self-consistent with spin–orbit coupling, with no atom moved.", "The crystal has an inversion, which with time reversal keeps every level twofold, so no band's spins are split.", "Coordinates of k are in the reciprocal axes of the conventional cell.", "The remaining notes are on the crystal's structure and ground state.", "r²SCAN binds monovalent Cu in halides too weakly against divalent Cu and the metal, by 0.3 to 0.5 eV for each Cu atom in our tests against measurement. So it makes the real CuCl, CuBr and CuI unstable, and halides with less Cu too stable.", "r²SCAN+rVV10 puts Cu's and Ag's filled d levels too high, so such a compound's gap is typically 0.6 to 1.1 eV too narrow, and can close."], "values": {"r²SCAN_gap_without_the_coupling_eV": 1.75, "r²SCAN_gap_with_the_coupling_eV": 1.71, "valence_top_at": "near k = (0.13, −0.04, 0)", "conduction_bottom_at": "zone-boundary point k = (0, 0.5, 0)", "valence_spin_splitting_meV": 0, "valence_spin_splitting_coefficient_α_eV_Å": 0, "conduction_spin_splitting_meV": 0, "conduction_spin_splitting_coefficient_α_eV_Å": 0}, "structure": {"cell": {"a": 7.62, "b": 8.358, "c": 11.757, "alpha": 93.45, "beta": 91.34, "gamma": 109.84}, "sites": [["N", "2i", 0.1274, 0.4238, 0.3769], ["N", "2i", 0.2003, 0.22, 0.1219], ["H", "2i", 0.0173, 0.297, 0.0259], ["H", "2i", 0.0209, 0.1927, 0.4487], ["H", "2i", 0.0929, 0.888, 0.2863], ["H", "2i", 0.1167, 0.3822, 0.7706], ["H", "2i", 0.2057, 0.6509, 0.2997], ["H", "2i", 0.2273, 0.1561, 0.7989], ["H", "2i", 0.2631, 0.9471, 0.9321], ["H", "2i", 0.3068, 0.856, 0.6078], ["H", "2i", 0.4131, 0.0735, 0.3179], ["H", "2i", 0.4937, 0.0875, 0.1757], ["Cu", "2i", 0.3916, 0.4476, 0.4122], ["Cu", "2i", 0.4302, 0.4095, 0.0804], ["C", "2i", 0.0155, 0.715, 0.5991], ["C", "2i", 0.0283, 0.2005, 0.0805], ["C", "2i", 0.0704, 0.9719, 0.2251], ["C", "2i", 0.0872, 0.541, 0.3181], ["C", "2i", 0.092, 0.4769, 0.7199], ["C", "2i", 0.1064, 0.0512, 0.8212], ["C", "2i", 0.1275, 0.9344, 0.8945], ["C", "2i", 0.1994, 0.7423, 0.6319], ["C", "2i", 0.2212, 0.1073, 0.1936], ["C", "2i", 0.239, 0.6212, 0.6943], ["C", "2i", 0.4156, 0.1348, 0.2383], ["S", "2i", 0.4671, 0.6352, 0.7374], ["I", "2i", 0.3738, 0.6939, 0.0658], ["I", "2i", 0.3974, 0.2275, 0.563]], "relaxed_in": "r²SCAN+rVV10", "starting_structure": "a measured one from the Crystallography Open Database"}, "ground_state": {"method": "r²SCAN+rVV10", "program": "dft", "energy_above_hull_meV_per_atom": 224, "magnetic_order": "none"}, "notes_on_the_results": {"notes": ["Without the coupling, neither edge is a threefold level that lies clear of the other bands, so no split-off energy is given."]}, "run_times": {"this_property": ["r²SCAN single point, 2 runs (56 atoms): 11 s (18 k-points) and 24 s (60 k-points) on 16 vCPUs (AMD EPYC).", "r²SCAN single point with band energies, 2 runs (56 atoms, 18 k-points): 30 s (bands at 64 k-points) and 30 s (bands at 59 k-points) on 16 vCPUs (AMD EPYC).", "r²SCAN+SOC single point with band energies (56 atoms, 18 k-points, with a search for the band edges over many further k-points): 49 s on 16 vCPUs (AMD EPYC).", "Together these used 38 vCPU-minutes."]}}